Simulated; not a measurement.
{"material": "amorphous In₈₈Al₆Si₆ oxide", "nominal_atomic_percent": {"Al": 2.37, "In": 34.78, "O": 60.47, "Si": 2.37}, "how_its_cells_were_made": "The learned potential PET-MAD-S 1.6 cooled 6 melts of about 100 atoms (starting temperature 3100 to 3600 K) at 75 to 220 K/ps, with its pressure corrected to DFT's, to 45% of their starting temperature, and then to 300 K in a few ps. VASP, in r²SCAN+rVV10 without spin, then relaxed each glass's atoms and volume at 0 K. Springs kept the hot anions from pairing. So fast a quench leaves more disorder than a real glass has, and the composition may really crystallise or unmix.", "cell": "Number 1 of 6. One cell's values scatter about the glass's.", "atoms_in_the_cell": {"Al": 3, "In": 35, "O": 61, "Si": 2}, "structure": {"method": "A learned potential's quench, last relaxed in r²SCAN+rVV10 by our DFT code.", "cubic_cell_side_angstrom": 11.017, "positions_angstrom": {"Al": [[1.23, 3.42, 4.71], [9.0, 4.48, 0.44], [6.97, 5.46, 2.28]], "In": [[4.22, 4.32, 4.6], [5.14, 2.33, 9.75], [7.18, 0.01, 8.45], [9.57, 6.9, 4.07], [9.25, 7.65, 8.08], [6.96, 2.39, 6.24], [6.53, 2.44, 2.53], [8.36, 9.51, 5.65], [3.29, 4.73, 7.87], [8.52, 10.76, 1.07], [2.09, 9.49, 6.46], [3.13, 1.84, 6.4], [9.69, 1.99, 4.37], [5.36, 9.97, 5.87], [6.77, 7.43, 10.9], [10.4, 0.25, 7.37], [1.19, 4.42, 10.67], [1.58, 6.1, 3.02], [3.47, 0.97, 0.91], [4.16, 9.8, 9.83], [10.22, 7.38, 0.65], [5.67, 10.04, 2.11], [0.37, 2.05, 1.74], [9.38, 2.08, 9.77], [4.49, 4.58, 0.98], [3.54, 7.51, 0.92], [1.58, 1.61, 9.19], [10.69, 9.95, 3.36], [0.84, 10.08, 0.02], [4.93, 7.72, 7.84], [9.89, 3.94, 7.46], [2.66, 0.08, 3.75], [1.53, 7.41, 9.09], [6.95, 6.23, 5.73], [6.84, 4.9, 8.72]], "O": [[5.21, 4.42, 9.92], [4.37, 0.63, 2.79], [4.81, 7.71, 10.03], [7.74, 2.6, 4.35], [8.83, 7.32, 6.03], [5.54, 4.27, 2.95], [4.97, 2.73, 5.66], [5.14, 0.45, 10.55], [9.91, 0.74, 2.58], [1.42, 9.61, 4.4], [8.57, 4.16, 9.68], [1.66, 8.12, 0.1], [10.59, 5.91, 7.57], [7.03, 0.14, 6.12], [7.1, 0.5, 2.36], [0.38, 8.23, 6.84], [6.47, 2.03, 8.23], [5.45, 9.88, 8.13], [1.95, 1.8, 4.6], [10.85, 0.42, 9.64], [9.09, 1.88, 7.64], [4.87, 2.59, 0.92], [10.81, 3.15, 5.81], [7.43, 6.95, 8.95], [1.55, 0.24, 1.83], [10.62, 5.34, 0.47], [2.67, 5.58, 1.16], [8.05, 0.58, 10.26], [8.94, 8.9, 3.76], [9.94, 0.04, 5.32], [7.61, 3.99, 1.49], [5.63, 6.37, 1.38], [10.21, 9.48, 1.15], [7.74, 4.48, 6.81], [3.75, 8.24, 5.78], [7.13, 9.18, 0.85], [3.37, 2.57, 8.46], [8.87, 9.78, 7.75], [1.92, 2.56, 0.28], [2.43, 5.57, 9.54], [0.4, 6.14, 4.98], [5.05, 6.28, 4.66], [2.95, 8.77, 8.33], [0.27, 3.27, 9.01], [1.47, 0.45, 7.32], [10.99, 7.27, 2.6], [2.12, 6.4, 7.09], [10.55, 7.94, 9.65], [3.2, 7.47, 3.17], [2.39, 4.37, 3.64], [2.5, 0.03, 10.22], [9.87, 2.84, 0.58], [4.0, 9.5, 1.0], [6.46, 8.21, 6.35], [5.19, 5.67, 7.41], [7.77, 5.95, 3.78], [5.32, 8.92, 3.87], [0.02, 3.31, 3.31], [3.6, 10.93, 5.75], [8.3, 6.3, 0.91], [2.53, 3.87, 6.12]], "Si": [[4.31, 7.7, 4.34], [0.64, 6.62, 6.51]]}}, "density": {"method": "The volume that VASP's r²SCAN+rVV10 gave after the learned potential's quench.", "known_error": "It was 4% from the measured density (root mean square) in 45 oxide glasses and dense films.", "g_per_cm3": 6.37}, "thermal_conductivity": {"method": "Calculated by the harmonic theory of Allen and Feldman, in r²SCAN+rVV10 without spin, by our plane-wave PAW DFT code. That relaxed the cell's atoms again at its volume, to 0.003 eV/Å, and found its force constants by perturbation theory, at 500 eV and Γ. They were interpolated to 4×4×4 wavevectors, with the long-ranged forces of the Born charges. A mode's diffusivity sums its couplings to the others by the heat flux, and we gave that sum's delta function a Gaussian's standard deviation of 1.1 meV, which is four spacings of the lower half of the modes. The modes have Bose–Einstein statistics, and the structure is frozen at every temperature. Anharmonicity, the long free paths of sound waves, any electrons' heat and a film's interfaces are left out.", "known_error": "It usually reads low, and it failed its check on films. For about 55 bulk oxide glasses at room temperature, it gave a median 0.8 of the measured value, and 0.65 to 1.1 for eight in ten. About a quarter of those were measured as diffusivities, which we multiplied by our own heat capacities. For 19 oxide and nitride films the median was 0.8 too, but that range was 0.5 to 1.6, and it predicted the changes between one laboratory's films no better than assuming none. In–Zn and In–Ga–Zn oxides read 0.45 to 0.75, and no oxide of Hf or Zr could be checked. Other temperatures are nearly unchecked, and the cold values can be much lower still, as Si₃N₄'s was at 100 K.", "at_300_k_w_per_m_k": 0.723, "along_x_y_and_z_at_300_k_w_per_m_k": [0.718, 0.723, 0.728], "by_temperature_w_per_m_k": {"100 K": 0.416, "150 K": 0.54, "200 K": 0.625, "250 K": 0.683, "300 K": 0.723, "400 K": 0.771, "500 K": 0.796, "600 K": 0.812}}, "dielectric_response": {"method": "Perturbation theory in r²SCAN+rVV10 by our DFT code, on a shifted 2×2×2 mesh, with the ions' part from the harmonic modes at Γ. One soft mode can dominate that part in a cell.", "known_error": "These weren't themselves checked against measurements. In 356 oxide cells both constants were a median 2% above those of a method in VASP, whose static constant erred by about 25% against measured oxides. That one was 1.6 to 1.8 times too high for five of nine films with much La or Zr, and only 0.4 to 0.6 of the four highest measured constants, those of Nb₂O₅, SrTa₂O₆, LaLuO₃ and a bismuth borate.", "electronic_dielectric_constant": 4.2, "static_dielectric_constant": 13.4, "mean_born_charges_e": {"Al": 2.99, "In": 3.21, "O": -2.1, "Si": 3.23}}, "notes_on_the_results": {"remarks": ["3 of the 6 melts showed Bragg peaks at first, and ended amorphous only when cooled again, faster."]}, "run_times": ["r²SCAN+rVV10 relaxation, perturbation theory with a field and Allen–Feldman sums in our DFT code (101 atoms): 687 s on 16 vCPUs (AMD EPYC)."]}